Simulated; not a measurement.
{"molecule": "RuO2Br", "what": "How bromodioxoruthenium ionises, takes up an electron and breaks into ions, in the gas", "formula": "BrO2Ru", "about": "Each species is calculated as one molecule in vacuum, in its lowest form found. Molecules are chosen to fill series, and some have never been made.", "series": ["The ions of MO2Br, in the gas", "The ions of RuO2X, in the gas", "The ions of RuOₙBr, in the gas", "The ions of RuO2Brₙ, in the gas", "Ions by the loss of O from MO2Br, in the gas", "Ions by the loss of O from RuO2X, in the gas", "Ions by the loss of O from RuO2Brₙ, in the gas", "Ions by the loss of Br from MO2Br, in the gas", "Ions by the loss of X from RuO2X, in the gas", "Ions by the loss of Br from RuOₙBr, in the gas"], "method": {"program": "PySCF 2.15.1, with density fitting. Our own code converges most of its orbitals, by direct minimisation, moves the atoms, and does some of its sums in a faster order.", "structures": "Relaxed in ωB97X-D3(BJ) and def2-TZVP (def2-SVP on C and H past 12 atoms), with core potentials beyond Kr, and with diffuse s and p functions for an anion. Differences of its forces gave the harmonic vibrations. Hirshfeld's charges and spins rest on spherical, spin-restricted Hartree–Fock atoms in their ground configurations, with fractional fillings.", "search": "A neutral's shapes, conformers and spins were searched with the learned potential OrbMol-v2, and then with DFT. Each ion was relaxed in its likely spins, first in def2-SVP, from the neutral's structure, from forms that the potential proposed and, with up to 8 atoms, from stretched and bent ones. It's the lowest form that any start reached, even if its bonds changed. Other isomers weren't searched for, and may lie lower.", "energies": "Differences of single points on those structures, with all electrons and scalar relativity (X2C), in x2c-TZVPPall with diffuse s, p and d functions (on H, x2c-TZVPall with a diffuse s). Each electronic state is the lowest found in ωB97X-D3(BJ), and the other methods start from it. Open shells are unrestricted, and so is a singlet where that was found to lower it. The main method is ωB97M-V, whose VV10 term is added after convergence, and B2GP-PLYP is a double hybrid. Each species has the spin that is lowest in ωB97M-V, unless all three other functionals put another lower. PBE0, and r²SCAN more so, tend to spread a hole or an extra electron too widely, which makes such ions too stable. An anion counts only if it holds its electron, in ωB97M-V and at its own structure, since the energy of one that doesn't depends on the basis.", "CCSD(T)": "On BHandHLYP's determinant of the same state, in x2c-QZVPPall with diffuse s to f functions (on H, x2c-TZVPPall with diffuse s and p). The empty orbitals are cut to the natural ones with fillings over about 10⁻⁴, and MP2 adds the rest. The valence is correlated, with the outer core of groups 1 to 12 and the filled d shell of groups 13 and 14. It isn't extrapolated to a complete basis.", "shared_terms": "Every method's value includes the same spin–orbit shift, from two-component X2C with Boettger's screening, in a split-valence basis, with 30% exact and 70% non-collinear Slater exchange, whose spin part is scaled where a transition metal's spin would otherwise change. In tests that scaling itself lowered a state by up to 0.14 eV (2% of an ionisation energy), and which states had it isn't recorded. The shift can also miss much of a degenerate level's lowering, which matters most in small radicals of heavy metals. Adiabatic values and thresholds are for 0 K, with the same unscaled zero-point energies. Vertical ones have none. An affinity is positive where the anion lies below the neutral.", "neutrals_whose_search_was_refined_in_PBE0-D3(BJ)_in_dft": ["RuO2"]}, "checks_against_measurements": ["On 24 measured vertical ionisation energies of transition metals' compounds (d⁰ and d¹⁰ halides and oxides, metallocenes and two carbonyls), ωB97M-V is off by a mean of 0.22 eV (2.3%), which passes the limit of 5% that was set beforehand, as do its trends. It had no case like this one, so this counts as unchecked.", "On 23 measured adiabatic ionisation energies of transition metals' compounds (small oxides, carbonyls, Cp compounds and three monofluorides), ωB97M-V is off by a mean of 0.22 eV (2.9%), which passes the limit of 5% that was set beforehand, as do its trends. It had no case like this one, so this counts as unchecked.", "On 36 measured adiabatic electron affinities of transition metals' compounds (mostly oxides and carbonyls, with only two halides), ωB97M-V is off by a mean of 0.20 eV (9.8%), which passes the limit of 12% that was set beforehand, as do its trends. It had no case like this one, so this counts as unchecked.", "On 14 measured vertical detachment energies (two thirds of them of metal halides' closed-shell anions), ωB97M-V is off by a mean of 0.13 eV (2.7%), but that is too few to judge. It gave no value for 1 more. Its mean signed error is -2.0%, and its largest is 0.22 eV. Its differences between related molecules are 17% off, and 5 of the 5 that are clearly not zero have the right sign. The other methods' mean errors are PBE0-D3(BJ) 11.1% on 14, r²SCAN-D4 15.0% on 14, B2GP-PLYP-D3(BJ) 5.4% on 14, CCSD(T) 1.2% on 14.", "On 16 measured thresholds of dissociative ionisation (of halomethanes, three hydrides and three carbonyls), ωB97M-V is off by a mean of 0.25 eV (2.1%), which passes the limit of 3% that was set beforehand, as do its trends. It had no case like this one, so this counts as unchecked.", "Vertical affinities and the other thresholds have no check of their own."], "check_of_the_search": "120 of these molecules, of up to 25 atoms, were drawn at random and calculated again from other starts, with twice the search. Of 63 main-group ones, 59 kept their ionisation energies and adiabatic affinity within 0.05 eV (about 0.5% of an ionisation energy), and in 1 a value changed by over 0.2 eV or only one search found the ion. Of 57 with a transition metal, 54 kept their ionisation energies and adiabatic affinity within 0.05 eV (about 0.5% of an ionisation energy), and in none a value changed by over 0.2 eV or only one search found the ion.", "check_in_a_second_code": "Psi4 1.11 repeated ωB97M-V's single points for 56 small molecules drawn at random, from its own first guess and with no search for the electronic state. Of 99 adiabatic ionisation energies and affinities, 88 agree within 0.02 eV (about 0.2% of an ionisation energy, or 1% of an affinity), and 9 differ by over 0.1 eV. In 8 of those Psi4's total energies are the higher, as they would be if it stopped in a higher state. The median difference is 0.3 meV. ", "doubts": ["Some of these results are doubtful; see the notes after them."], "ionisation": {"vertical_ionisation_energy": {"eV": {"ωB97M-V": 10.41, "PBE0-D3(BJ)": 10.19, "r²SCAN-D4": 9.95, "B2GP-PLYP-D3(BJ)": 9.99, "CCSD(T)": 10.15}, "agreement": "They agree on its sign, and span 0.46 eV (4% of ωB97M-V's).", "of_which_eV": {"spin–orbit": -0.02}}, "adiabatic_ionisation_energy": {"eV": {"ωB97M-V": 10.4, "PBE0-D3(BJ)": 10.18, "r²SCAN-D4": 9.98, "B2GP-PLYP-D3(BJ)": 10.09, "CCSD(T)": 10.24}, "agreement": "They agree on its sign, and span 0.42 eV (4% of ωB97M-V's).", "of_which_eV": {"zero-point": 0.0, "spin–orbit": -0.01}}, "the_ion's_relaxation_from_the_neutral's_structure_in_ωB97M-V_eV": -0.01, "the_orbital_that_is_emptied_in_ωB97M-V": {"percent_on": {"Ru 4d": 64, "O 2p": 20, "Ru 5s": 10, "Br 4p": 4}, "rms_radius_Å": 1.3, "without_that_electron_it_is_a": "triplet"}}, "attachment": {"vertical_electron_affinity": {"eV": {"ωB97M-V": 3.26, "PBE0-D3(BJ)": 3.03, "r²SCAN-D4": 2.75, "B2GP-PLYP-D3(BJ)": 2.85, "CCSD(T)": 3.06}, "agreement": "They agree on its sign, and span 0.51 eV (16% of ωB97M-V's).", "of_which_eV": {"spin–orbit": -0.02}}, "adiabatic_electron_affinity": {"eV": {"ωB97M-V": 3.52, "PBE0-D3(BJ)": 3.27, "r²SCAN-D4": 3.01, "B2GP-PLYP-D3(BJ)": 3.15, "CCSD(T)": 3.35}, "agreement": "They agree on its sign, and span 0.51 eV (14% of ωB97M-V's).", "of_which_eV": {"zero-point": 0.01, "spin–orbit": -0.02}}, "anion's_vertical_detachment_energy": {"eV": {"ωB97M-V": 3.68, "PBE0-D3(BJ)": 3.41, "r²SCAN-D4": 3.1, "B2GP-PLYP-D3(BJ)": 3.15, "CCSD(T)": 3.41}, "agreement": "They agree on its sign, and span 0.58 eV (16% of ωB97M-V's).", "of_which_eV": {"spin–orbit": -0.02}}, "the_ion's_relaxation_from_the_neutral's_structure_in_ωB97M-V_eV": -0.25, "the_extra_electron's_orbital_in_the_relaxed_anion_in_ωB97M-V": {"percent_on": {"Ru 4d": 66, "Br 4p": 17, "O 2p": 15}, "rms_radius_Å": 1.6, "without_that_electron_it_is_a": "doublet"}}, "breaking": {"a_threshold_is": "The least energy that an electron has to bring, for two parts at rest in their lowest forms. An ion can appear later than that, since no barrier or rate of breaking is calculated, and attachment happens only at the molecule's resonances, which aren't calculated either. A negative threshold means that the step gives out energy. To break a bond into neutrals or an ion pair, an electron usually has to excite the molecule first, which can take several eV more than the energy given. Only the breaks that are listed were calculated, and another, such as one within a ligand or the loss of H2 or HX, may need less.", "breaks": [{"parts": [{"species": "RuOBr", "name": "bromooxoruthenium", "spins": {"RuOBr": "quartet", "RuOBr⁺": "singlet", "RuOBr⁻": "quintet"}, "in_ωB97M-V_eV": {"adiabatic ionisation energy": 8.99, "adiabatic electron affinity": 2.58}}, {"species": "O", "name": "oxygen atom", "spins": {"O": "triplet", "O⁺": "quartet", "O⁻": "doublet"}, "in_ωB97M-V_eV": {"adiabatic ionisation energy": 13.79, "adiabatic electron affinity": 1.47}}], "thresholds": [{"bond dissociation energy at 0 K": "RuO2Br → RuOBr + O", "eV": {"ωB97M-V": 4.62, "PBE0-D3(BJ)": 4.73, "r²SCAN-D4": 5.35, "B2GP-PLYP-D3(BJ)": 5.46, "CCSD(T)": 5.25}, "agreement": "They agree on its sign, and span 0.84 eV (18% of ωB97M-V's).", "of_which_eV": {"zero-point": -0.1, "spin–orbit": -0.02}}, {"dissociative ionisation": "e⁻ + RuO2Br → RuOBr⁺ + O + 2 e⁻", "eV": {"ωB97M-V": 13.61, "PBE0-D3(BJ)": 13.87, "r²SCAN-D4": 14.58, "B2GP-PLYP-D3(BJ)": 14.15, "CCSD(T)": 14.1}, "agreement": "They agree on its sign, and span 0.97 eV (7% of ωB97M-V's).", "of_which_eV": {"zero-point": -0.08, "spin–orbit": 0.01}, "dissociation_energy_of_RuO2Br⁺_into_these_in_ωB97M-V_eV": 3.21}, {"dissociative ionisation": "e⁻ + RuO2Br → RuOBr + O⁺ + 2 e⁻", "eV": {"ωB97M-V": 18.41, "PBE0-D3(BJ)": 18.56, "r²SCAN-D4": 19.04, "B2GP-PLYP-D3(BJ)": 19.1, "CCSD(T)": 18.76}, "agreement": "They agree on its sign, and span 0.69 eV (4% of ωB97M-V's).", "of_which_eV": {"zero-point": -0.1, "spin–orbit": -0.02}, "dissociation_energy_of_RuO2Br⁺_into_these_in_ωB97M-V_eV": 8.01}, {"dissociative attachment": "e⁻ + RuO2Br → RuOBr⁻ + O", "eV": {"ωB97M-V": 2.05, "PBE0-D3(BJ)": 2.24, "r²SCAN-D4": 2.96, "B2GP-PLYP-D3(BJ)": 3.04, "CCSD(T)": 2.7}, "agreement": "They agree on its sign, and span 0.99 eV (48% of ωB97M-V's).", "of_which_eV": {"zero-point": -0.11, "spin–orbit": -0.02}, "dissociation_energy_of_RuO2Br⁻_into_these_in_ωB97M-V_eV": 5.57}, {"dissociative attachment": "e⁻ + RuO2Br → RuOBr + O⁻", "eV": {"ωB97M-V": 3.15, "PBE0-D3(BJ)": 3.36, "r²SCAN-D4": 3.86, "B2GP-PLYP-D3(BJ)": 4.08, "CCSD(T)": 3.86}, "agreement": "They agree on its sign, and span 0.93 eV (30% of ωB97M-V's).", "of_which_eV": {"zero-point": -0.1, "spin–orbit": -0.02}, "dissociation_energy_of_RuO2Br⁻_into_these_in_ωB97M-V_eV": 6.67}, {"ion pair": "e⁻ + RuO2Br → RuOBr⁺ + O⁻ + e⁻", "eV": {"ωB97M-V": 12.15, "PBE0-D3(BJ)": 12.5, "r²SCAN-D4": 13.09, "B2GP-PLYP-D3(BJ)": 12.78, "CCSD(T)": 12.71}, "agreement": "They agree on its sign, and span 0.94 eV (8% of ωB97M-V's).", "of_which_eV": {"zero-point": -0.08, "spin–orbit": 0.01}}]}, {"parts": [{"species": "RuO2", "name": "ruthenium dioxide", "spins": {"RuO2": "singlet", "RuO2⁺": "doublet", "RuO2⁻": "doublet"}, "in_ωB97M-V_eV": {"adiabatic ionisation energy": 10.07, "adiabatic electron affinity": 2.26}}, {"species": "Br", "name": "bromine atom", "spins": {"Br": "doublet", "Br⁺": "triplet", "Br⁻": "singlet"}, "in_ωB97M-V_eV": {"adiabatic ionisation energy": 11.71, "adiabatic electron affinity": 3.23}}], "thresholds": [{"bond dissociation energy at 0 K": "RuO2Br → RuO2 + Br", "eV": {"ωB97M-V": 2.45, "PBE0-D3(BJ)": 2.87, "r²SCAN-D4": 3.41, "B2GP-PLYP-D3(BJ)": 2.98, "CCSD(T)": 2.82}, "agreement": "They agree on its sign, and span 0.96 eV (39% of ωB97M-V's).", "of_which_eV": {"zero-point": -0.04, "spin–orbit": -0.13}}, {"dissociative ionisation": "e⁻ + RuO2Br → RuO2⁺ + Br + 2 e⁻", "eV": {"ωB97M-V": 12.52, "PBE0-D3(BJ)": 12.77, "r²SCAN-D4": 12.96, "B2GP-PLYP-D3(BJ)": 13.07, "CCSD(T)": 12.65}, "agreement": "They agree on its sign, and span 0.55 eV (4% of ωB97M-V's).", "of_which_eV": {"zero-point": -0.04, "spin–orbit": -0.2}, "dissociation_energy_of_RuO2Br⁺_into_these_in_ωB97M-V_eV": 2.12}, {"dissociative ionisation": "e⁻ + RuO2Br → RuO2 + Br⁺ + 2 e⁻", "eV": {"ωB97M-V": 14.16, "PBE0-D3(BJ)": 14.62, "r²SCAN-D4": 15.22, "B2GP-PLYP-D3(BJ)": 14.66, "CCSD(T)": 14.49}, "agreement": "They agree on its sign, and span 1.06 eV (7% of ωB97M-V's).", "of_which_eV": {"zero-point": -0.04, "spin–orbit": -0.18}, "dissociation_energy_of_RuO2Br⁺_into_these_in_ωB97M-V_eV": 3.76}, {"dissociative attachment": "e⁻ + RuO2Br → RuO2⁻ + Br", "eV": {"ωB97M-V": 0.19, "PBE0-D3(BJ)": 0.59, "r²SCAN-D4": 1.03, "B2GP-PLYP-D3(BJ)": 0.86, "CCSD(T)": 0.54}, "agreement": "They agree on its sign, and span 0.84 eV (442% of ωB97M-V's).", "of_which_eV": {"zero-point": -0.06, "spin–orbit": -0.13}, "dissociation_energy_of_RuO2Br⁻_into_these_in_ωB97M-V_eV": 3.71}, {"dissociative attachment": "e⁻ + RuO2Br → RuO2 + Br⁻", "eV": {"ωB97M-V": -0.78, "PBE0-D3(BJ)": -0.39, "r²SCAN-D4": 0.08, "B2GP-PLYP-D3(BJ)": -0.25, "CCSD(T)": -0.45}, "agreement": "They disagree on its sign, and span 0.86 eV (110% of ωB97M-V's).", "of_which_eV": {"zero-point": -0.04, "spin–orbit": 0.03}, "dissociation_energy_of_RuO2Br⁻_into_these_in_ωB97M-V_eV": 2.74}, {"ion pair": "e⁻ + RuO2Br → RuO2⁺ + Br⁻ + e⁻", "eV": {"ωB97M-V": 9.29, "PBE0-D3(BJ)": 9.51, "r²SCAN-D4": 9.63, "B2GP-PLYP-D3(BJ)": 9.84, "CCSD(T)": 9.39}, "agreement": "They agree on its sign, and span 0.55 eV (6% of ωB97M-V's).", "of_which_eV": {"zero-point": -0.04, "spin–orbit": -0.04}}]}], "notes": ["In ωB97M-V the lowest dissociative ionisation here is e⁻ + RuO2Br → RuO2⁺ + Br + 2 e⁻, at 12.52 eV. It's the lowest in the other methods too.", "In ωB97M-V the lowest dissociative attachment here is e⁻ + RuO2Br → RuO2 + Br⁻, at -0.78 eV. It's the lowest in the other methods too."]}, "structures": [{"species": "RuO2Br", "spin": "doublet", "⟨S²⟩_in_ωB97M-V": 0.75, "spins_relaxed": ["doublet", "quartet"], "starts_relaxed": {"by the learned potential": 22, "by DFT": 10}, "in_ωB97X-D3(BJ)": {"parts": [{"part": "Ru", "count": 1, "Hirshfeld_charge_e": 0.66, "Hirshfeld_spin": 0.63}, {"part": "O", "count": 2, "distances_Å": {"Ru–O": 1.641}, "Hirshfeld_charge_e": -0.27, "Hirshfeld_spin": 0.1}, {"part": "Br", "count": 1, "distances_Å": {"Ru–Br": 2.325}, "Hirshfeld_charge_e": -0.12, "Hirshfeld_spin": 0.17}], "angles_degrees": {"Br–Ru–O": [115], "O–Ru–O": [129]}, "zero_point_energy_eV": 0.186, "harmonic_wavenumbers_cm⁻¹": "132 147 265 370 1006 1088", "atoms_Å": "Ru 0.000 0.000 0.000; O 0.640 -1.076 -1.061; O -0.180 1.623 -0.157; Br -0.757 -0.902 2.004"}}, {"species": "RuO2Br⁺", "spin": "triplet", "⟨S²⟩_in_ωB97M-V": 2.01, "spins_relaxed": ["singlet", "triplet"], "electronic_energies_of_other_low_spins_over_this_one_eV": {"singlet": {"ωB97M-V": 0.01, "PBE0-D3(BJ)": 0.03, "r²SCAN-D4": 0.0, "B2GP-PLYP-D3(BJ)": 1.14, "note": "This is a mixture of spins (⟨S²⟩ is 0.65 in ωB97M-V), so the pure singlet's gap may differ much."}}, "starts_relaxed": {"by the learned potential": 24, "by DFT": 15}, "in_ωB97X-D3(BJ)": {"parts": [{"part": "Ru", "count": 1, "Hirshfeld_charge_e": 1.0, "Hirshfeld_spin": 1.15}, {"part": "O", "count": 2, "distances_Å": {"Ru–O": 1.626}, "Hirshfeld_charge_e": -0.12, "Hirshfeld_spin": 0.18}, {"part": "Br", "count": 1, "distances_Å": {"Ru–Br": 2.286}, "Hirshfeld_charge_e": 0.24, "Hirshfeld_spin": 0.49}], "angles_degrees": {"Br–Ru–O": [114], "O–Ru–O": [128]}, "zero_point_energy_eV": 0.185, "harmonic_wavenumbers_cm⁻¹": "89 149 282 361 995 1102", "atoms_Å": "Ru 0.000 0.000 0.000; O 0.668 -1.039 -1.057; O -0.199 1.604 -0.174; Br -1.446 -0.977 1.477"}}, {"species": "RuO2Br⁻", "spin": "singlet", "spins_relaxed": ["singlet", "triplet", "quintet"], "starts_relaxed": {"by the learned potential": 28, "by DFT": 16}, "in_ωB97X-D3(BJ)": {"parts": [{"part": "Ru", "count": 1, "Hirshfeld_charge_e": 0.32}, {"part": "O", "count": 2, "distances_Å": {"Ru–O": 1.667}, "Hirshfeld_charge_e": -0.45}, {"part": "Br", "count": 1, "distances_Å": {"Ru–Br": 2.445}, "Hirshfeld_charge_e": -0.43}], "angles_degrees": {"Br–Ru–O": [111], "O–Ru–O": [138]}, "zero_point_energy_eV": 0.178, "harmonic_wavenumbers_cm⁻¹": "138 204 225 322 958 1030", "atoms_Å": "Ru 0.000 0.000 0.000; O 0.558 -1.278 -0.913; O -0.170 1.651 -0.155; Br -0.791 -0.764 2.184"}}], "notes_on_the_results": {"doubts": ["ωB97M-V is 0.71 eV from CCSD(T) for e⁻ + RuO2Br → RuOBr + O⁻ (and over 0.35 eV for 6 more thresholds), so the main value is unsure.", "CCSD(T) is unsure, since its triples move it by 1.27 eV for e⁻ + RuO2Br → RuOBr⁻ + O (and over 0.6 eV for 4 more thresholds).", "The singlet of RuO2Br⁺ lies too close to its triplet to be sure of its spin.", "The methods disagree on the spin of RuOBr: the doublet is lower in ωB97M-V, by up to 0.02 eV. The relaxed RuOBr is taken as the quartet in every method.", "The methods disagree on the spin of RuOBr⁺: the quintet is lower in r²SCAN-D4, by up to 0.07 eV. The relaxed RuOBr⁺ is taken as the singlet in every method.", "In B2GP-PLYP-D3(BJ) the adiabatic ionisation energy is above the vertical one, by up to 0.10 eV in electronic energy, which a method's own lowest structures and states couldn't give. These are single points on ωB97X-D3(BJ)'s, so at least one of the two values is poor there."]}, "run_times": ["search over shapes, conformers and spins, with the learned potential OrbMol-v2, 2 runs (3 to 4 atoms): 12 s each on 4 vCPUs (AMD EPYC, Intel Xeon).", "ωB97X-D3(BJ) relaxations of a neutral species, with its vibrations, and its single points in four functionals and with spin–orbit coupling, and its ions at that structure, its Hartree–Fock orbitals and its dipole in small fields, in PySCF, 5 runs (1 to 4 atoms): 18 to 2,145 s each on 4 vCPUs (AMD EPYC).", "CCSD(T) in a quadruple-zeta basis, in PySCF, 6 runs (4 atoms): 125 to 739 s each on 16 vCPUs (AMD EPYC, Intel Xeon).", "search over the ions' shapes, conformers and spins, with the learned potential OrbMol-v2, 3 runs (3 to 4 atoms): 16 to 26 s each on 4 vCPUs (AMD EPYC).", "ωB97X-D3(BJ) relaxations of a cation, with its vibrations, and its single points in four functionals and with spin–orbit coupling, in PySCF, 5 runs (1 to 4 atoms): 7 to 1,312 s each on 4 vCPUs (AMD EPYC, Intel Xeon).", "ωB97X-D3(BJ) relaxations of an anion, with its vibrations, and its single points in four functionals and with spin–orbit coupling, in PySCF, 5 runs (1 to 4 atoms): 10 to 1,813 s each on 4 vCPUs (AMD EPYC, Intel Xeon).", "CCSD(T) in a quadruple-zeta basis, in PySCF, 12 runs (3 atoms): 50 to 526 s each on 8 vCPUs (AMD EPYC, Intel Xeon).", "CCSD(T) in a quadruple-zeta basis, in PySCF, 6 runs (1 atoms): 5 to 16 s each on 4 vCPUs (AMD EPYC)."]}